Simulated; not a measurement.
{"formula": "CoPaI6", "space_group": "P-31m", "property": "relaxed structure and formation energy", "method": {"name": "r²SCAN+U+rVV10 (U = 2.3 eV on Co)", "program": "dft", "known_error": "On oxides and halides with a U in our tests, it missed measured formation enthalpies by 0.03 eV per atom and volumes by 2% on average."}, "notes": ["A learned potential took the relaxation's first steps, and DFT finished it. No distortion of lower symmetry was looked for, except any that an order of spins or orbitals brings, so the crystal may be unstable against one.", "The values with spin–orbit coupling rest on a further run, with no atom moved and the spins started along c. All the others leave it out. With Pa to Cm we haven't tested the coupling's effect on the formation energy against measurement, and it can differ much between functionals and between programs.", "The hull is built from a list of measured and predicted phases of these elements, in the same method. Most of those were relaxed by a learned potential and then loosely by DFT, which in a few left the potential's cell as it was.", "The energies of the metals with a U, and of O₂, F₂ and Cl₂, each have a shift that is fitted to measured formation enthalpies.", "Our list of phases has no other structure of this formula, so none was compared.", "Few compounds of Pa have been made, so a missing competing phase is likelier than usual.", "Protactinium has no stable isotope, so this crystal is radioactive.", "Its gap is called direct or indirect in the zone of the magnetic cell, which is twice as large as the crystal's primitive cell and folds its bands.", "In our tests on five chlorides and bromides, the gap in r²SCAN with a U was up to 1.5 eV too narrow.", "With spin–orbit coupling a gap in r²SCAN+U+rVV10 is usually too narrow, so it needn't be nearer the real one than the gap without.", "r²SCAN+U+rVV10 can choose the wrong magnetic order, or give one to a crystal that really has none."], "caution": "Some of these results are doubtful; see the notes after them.", "values": {"formation_energy_eV_per_atom": -0.828, "energy_above_hull_meV_per_atom": 0, "band_gap_eV": 1.13, "gap_is_direct": false, "least_direct_gap_eV": 1.18, "density_g_per_cm3": 5.69, "volume_Å3_per_atom": 38.36, "magnetic_order": "antiferromagnetic", "kind_of_order_is_decided_in_this_method": false, "net_moment_μB_per_formula_unit": 0.0, "formation_energy_with_spin_orbit_eV_per_atom": -0.831, "band_gap_with_spin_orbit_eV": 1.01, "dimensions_of_bonding": 1, "is_polar": false, "nearest_neighbours_Å": {"Co–I": 2.85, "Pa–I": 2.94}, "neighbours": {"Co": "6 I at 2.85 Å and 2 Pa at 3.36 Å [CoI₆ octahedron]", "Pa": "6 I at 2.94 Å and 2 Co at 3.36 Å [PaI₆ octahedron]", "I": "1 Co at 2.85 Å and 1 Pa at 2.94 Å"}, "lowest_mixture_of_other_formulas": [{"formula": "PaI5", "space_group": "P-1", "share_of_atoms": 0.75, "formation_energy_eV_per_atom": -1.032, "structure_is_by_analogy": true}, {"formula": "CoI2", "space_group": "P-3m1", "share_of_atoms": 0.188, "formation_energy_eV_per_atom": -0.276, "structure_is_from": "the Materials Project"}, {"formula": "Co", "share_of_atoms": 0.062}], "energy_above_that_mixture_meV_per_atom": -2}, "structure": {"cell": {"a": 7.266, "c": 6.713}, "sites": [["Co", "1a", 0, 0, 0], ["Pa", "1b", 0, 0, 0.5], ["I", "6k", 0.3247, 0, 0.2387]], "relaxed_in": "r²SCAN+U+rVV10 (U = 2.3 eV on Co)", "before_relaxation": {"source": "a calculated one from the Alexandria database", "space_group": "P-1", "cell": {"a": 6.68, "b": 8.046, "c": 9.314, "alpha": 113.94, "beta": 104.64, "gamma": 94.25}, "sites": [["Co", "1a", 0, 0, 0], ["Pa", "1d", 0.5, 0, 0], ["I", "2i", 0.1209, 0.7175, 0.7584], ["I", "2i", 0.2502, 0.2833, 0.9811], ["I", "2i", 0.3233, 0.9987, 0.2607]]}}, "notes_on_the_results": {"notes": ["The crystal's relaxation moved far from the starting structure.", "The crystal's relaxation began in space group P-1 with 8 atoms in the primitive cell, and ended within 0.03 Å of the higher symmetry of space group P-31m.", "Through its 6 I, Co shares faces with 2 Pa. Through its 6 I, Pa shares faces with 2 Co.", "The strongest bonds, judged by their lengths, form chains, and the shortest contact between those is I–I at 4.09 Å.", "The formation energy is relative to Co's fitted energy, tetragonal Pa and solid I₂.", "The lowest calculated mixture of competing phases rests on the fitted energy of Co, with which that metal's compounds are usually off by 0.1 eV for each of its atoms, and seldom by over 0.3. Alloys and other metal-rich compounds of Co are left out in r²SCAN+U+rVV10, and one of them might lower the mixture.", "The magnetic order is undecided, since the lowest states are too close to rank with confidence.", "Occupations of the d shells' natural orbitals, out of 1 for each spin, with U = 2.3 eV on Co: Co, majority 0.99 × 4, 0.95 and minority 0.98 × 2, 0.82, 0.07 × 2.", "Its band edges weren't searched for again with spin–orbit coupling, so its gap with that may be too wide."]}, "run_times": {"relaxation_and_ground_state": ["The learned potential PET-OMat, first guess at the structure, which DFT may not use (8 atoms): 9 s on 4 vCPUs (AMD EPYC).", "r²SCAN+U+rVV10 single point, 10 runs (spin-polarised): from 21 s (16 atoms, 12 k-points, light settings) to 96 s (16 atoms, 30 k-points, light settings) on 16 vCPUs, summing to 8.3 min.", "r²SCAN+U+rVV10 single point, 5 runs (8 atoms, light settings): from 56 s (24 k-points, spin-polarised) to 81 s (3×3×3 k-mesh) on 4 vCPUs (Intel Xeon), summing to 5.5 min.", "r²SCAN+U+rVV10 relaxation, 7 runs (spin-polarised): from 47 s (8 atoms, 36 k-points, 2 steps) to 13 min (8 atoms, 36 k-points, 16 steps) on 16 vCPUs (Intel Xeon), summing to 34 min.", "r²SCAN+U+rVV10 single point with band energies, 3 runs (16 atoms, spin-polarised): from 56 s (12 k-points, bands at 11 k-points) to 4.1 min (80 k-points, bands at 75 k-points) on 16 vCPUs (Intel Xeon), summing to 8.6 min.", "r²SCAN+U+rVV10+SOC single point with band energies (16 atoms, 12 k-points, bands at 11 k-points): 8.9 min on 16 vCPUs (Intel Xeon).", "Together these used 16 vCPU-hours."]}}